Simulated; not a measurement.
{"formula": "TaSi2", "space_group": "P6_422", "property": "relaxed structure and ground state", "method": {"name": "optB86b-vdW", "program": "VASP 6.6.1", "in_general": "The crystal is relaxed with density functional theory in VASP, a plane-wave PAW code, using optB86b-vdW, a nonlocal van der Waals functional, with spin. DFT starts from a learned potential's guess (PET-MAD or PET-OMat) where that lies near the starting structure, and from the starting structure too where the guess goes far. A few collinear magnetic orders are tried wherever a moment survives, and the relaxation keeps the starting symmetry unless such an order lowers it. All this is at 0 K, for perfectly ordered crystals, without zero-point energy, spin–orbit coupling or a Hubbard U. VASP gives the energies, forces and stresses, and our own optimiser moves the atoms and the cell, with the stress corrected for the finite cutoff."}, "structure": {"cell": {"a": 4.794, "c": 6.586}, "sites": [["Ta", "3c", 0.5, 0, 0], ["Si", "6i", 0.1592, 0.3184, 0]], "relaxed_in": "optB86b-vdW", "starting_structure": "a measured one from the Crystallography Open Database", "before_relaxation": {"space_group": "P6_422", "cell": {"a": 4.784, "c": 6.57}, "sites": [["Ta", "3c", 0.5, 0, 0], ["Si", "6i", 0.159, 0.318, 0]]}}, "values": {"volume_Å3_per_atom": 14.57, "density_g_per_cm3": 9.01, "formation_energy_eV_per_atom": -0.464, "band_gap_eV": 0.0, "magnetic_order": "none"}, "measured": ["Measured at an unlisted temperature: a = 4.784 Å and c = 6.570 Å (Materials Research Society Symposia Proceedings 646 N4.3.1, 2001; COD 1532207). The relaxed volume is 0.7% larger. In the measured cell, the relaxed fractional coordinates put every atom within 0.01 Å of its measured place."], "notes_on_the_results": {"notes": ["Relaxed TaSi₂: space group P6_422, 9 atoms in the primitive cell, 14.57 Å³ per atom, 9.01 g/cm³", "Neighbours: Ta has 10 Si (4 at 2.61, 4 at 2.74 and 2 at 2.83 Å) and 4 Ta at 3.25 Å. Si has 5 Si (2 at 2.56, 1 at 2.64 and 2 at 2.83 Å) and 5 Ta (2 at 2.61, 2 at 2.74 and 1 at 2.83 Å).", "Formation energy: −0.464 eV per atom, from bcc Ta (space group Im-3m) and Si (space group Fd-3m).", "Magnetism: no moments. No lower state came from starting with parallel spins.", "Band gap (optB86b-vdW): none, so it is a metal. The density of states at the Fermi level, averaged over about 0.1 eV, is 0.36 per eV per atom."]}, "run_times": {"this_calculation": ["VASP, optB86b-vdW single point, 4 runs (9 atoms): from 22 s (48 k-points, spin-polarised, light settings) to 44 s (245 k-points, spin-polarised, light settings) on 16 vCPUs (AMD EPYC), summing to 2.1 min.", "The learned potential PET-OMat, finite-difference Hessian to precondition DFT's relaxation, 2 runs (9 atoms): 12 s each on 4 vCPUs (AMD EPYC).", "VASP, optB86b-vdW relaxation, 2 runs (9 atoms): 58 s (245 k-points, 4 steps) and 86 s (486 k-points, 3 steps) on 16 vCPUs (AMD EPYC).", "VASP, optB86b-vdW single point with band energies (9 atoms, 384 k-points, bands at 100 k-points): 59 s on 16 vCPUs (AMD EPYC).", "Together these used 89 vCPU-minutes."]}}